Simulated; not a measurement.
{"formula": "DyCuAl", "space_group": "P-62m", "property": "relaxed structure and formation energy", "method": {"name": "r²SCAN", "program": "our DFT code", "known_error": "On compounds of trivalent lanthanides with 4f in the core in our tests, it missed measured volumes by 1.5% and five formation enthalpies by 0.1 eV per atom on average. Its competing phases and elements may have used one too. Put on one zero, their energies agreed within 0.13 meV per atom in nine of ten, but about one magnetic run in fifty ended in another state."}, "notes": ["A learned potential took the relaxation's first steps, and DFT finished it. No distortion of lower symmetry was looked for, except any that an order of spins or orbitals brings, so the crystal may be unstable against one.", "The hull is built from a list of measured and predicted phases of these elements, in the same method. Most of those were relaxed by a learned potential and then loosely by DFT, which in a few left the potential's cell as it was.", "The states at the Fermi level are averaged over about 0.1 eV.", "A label such as Cu1 counts that element's sites, in the structure's order.", "The formation energy is relative to hcp Dy (taken without spin, though weak 5d moments would lower it by about 20 meV per atom), fcc Cu and fcc Al.", "Dy is calculated as trivalent, with its 4f electrons held in the core, so their moment and levels are left out. Its PAW file is pslibrary's, regenerated with an added f projector that was set by agreement with VASP.", "Holding 4f in the core leaves false steps in formation energy from one lanthanide to the next. The energy above the hull mostly cancels these steps. A frozen 4f shell overstates the lanthanides' contraction. In our r²SCAN tests against measured cells, insulators' volumes were typically 2% too large with Pr or Nd and 1 to 2% too small with Dy to Tm, against 0.5% too large with Y, La or Lu."], "structure": {"cell": {"a": 7.006, "c": 3.978}, "sites": [["Dy", "3f", 0.4156, 0, 0], ["Cu", "1a", 0, 0, 0], ["Cu", "2d", "1/3", "2/3", 0.5], ["Al", "3g", 0.7664, 0, 0.5]], "relaxed_in": "r²SCAN", "before_relaxation": {"source": "a calculated one from the Materials Project", "space_group": "P-62m", "cell": {"a": 6.994, "c": 3.988}, "sites": [["Dy", "3f", 0.4149, 0, 0], ["Cu", "1a", 0, 0, 0], ["Cu", "2d", "1/3", "2/3", 0.5], ["Al", "3g", 0.7667, 0, 0.5]]}}, "values": {"formation_energy_eV_per_atom": -0.503, "energy_above_hull_meV_per_atom": 0, "band_gap_eV": 0.0, "states_at_fermi_level_per_eV_per_atom": 0.6, "unenhanced_sommerfeld_coefficient_mJ_per_K2_per_mol_of_atoms": 1.42, "density_g_per_cm3": 7.45, "volume_Å3_per_atom": 18.79, "magnetic_order_without_4f_moments": "none", "dimensions_of_bonding": 3, "is_polar": false, "nearest_neighbours_Å": {"Cu–Al": 2.58, "Dy–Cu": 2.9}, "neighbours": {"Dy": "5 Cu (4 at 2.90 and 1 at 2.91 Å), 6 Al (2 at 3.16 and 4 at 3.22 Å) and 4 Dy at 3.65 Å", "Cu1": "6 Al at 2.58 Å and 3 Dy at 2.91 Å", "Cu2": "3 Al at 2.75 Å and 6 Dy at 2.90 Å", "Al": "4 Cu (2 at 2.58 and 2 at 2.75 Å), 2 Al at 2.84 Å and 6 Dy (2 at 3.16 and 4 at 3.22 Å)"}, "shortest_distances_of_other_pairs_Å": {"Cu–Cu": 3.98}, "lowest_mixture_of_other_formulas": [{"formula": "Dy2Cu2Al", "space_group": "C2/c", "share_of_atoms": 0.556, "formation_energy_eV_per_atom": -0.398, "structure_is_from": "Alexandria"}, {"formula": "DyAl2", "space_group": "Fd-3m", "share_of_atoms": 0.222, "formation_energy_eV_per_atom": -0.591, "structure_is_from": "the Materials Project"}, {"formula": "DyCu3Al2", "space_group": "Cmmm", "share_of_atoms": 0.222, "formation_energy_eV_per_atom": -0.453, "structure_is_by_analogy": true}], "energy_above_that_mixture_meV_per_atom": -50}, "notes_on_the_results": {"notes": ["Learned potentials relaxed some other structures of this formula and put them higher, and DFT didn't calculate them, so one may still be lower. The nearest are in space groups Pnma and C2/m, and are estimated to lie about 40 and 60 meV per atom higher.", "The relaxed crystal is itself among the listed phases, one from the Materials Project, and the Materials Project or the COD lists a sample in its space group.", "No lower state came from starting with parallel or opposed spins."]}, "run_times": {"relaxation_and_ground_state": ["The learned potential PET-OMat, first guess at the structure, which DFT may not use (9 atoms): 10 s on 4 vCPUs (AMD EPYC).", "Our DFT code, r²SCAN single point, 11 runs: from 12 s (9 atoms, 225 k-points, light settings) to 33 s (9 atoms, 225 k-points, spin-polarised, light settings) on 4 vCPUs (AMD EPYC), summing to 3.5 min.", "Our DFT code, r²SCAN single point, 3 runs (18 atoms, spin-polarised, light settings): from 32 s (162 k-points) to 35 s (180 k-points) on 16 vCPUs (AMD EPYC), summing to 1.7 min.", "Our DFT code, r²SCAN relaxation (9 atoms, 270 k-points, 11 steps): 46 s on 4 vCPUs (AMD EPYC).", "Our DFT code, r²SCAN relaxation (9 atoms, 588 k-points, 5 steps): 14 s on 16 vCPUs (AMD EPYC).", "Our DFT code, r²SCAN single point with band energies (9 atoms, 360 k-points, bands at 144 k-points): 13 s on 16 vCPUs (AMD EPYC).", "Together these used 51 vCPU-minutes."]}}